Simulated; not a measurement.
{"formula": "Pd3AuZn6", "space_group": "P2_1/m", "property": "Bader charges", "method": {"name": "r²SCAN, with Bader's analysis of the density", "program": "our DFT code", "known_error": "In our tests on over 100 crystals, our DFT code's and VASP's mean charges of an element differed by 0.01 e in the median, and by about 0.3 e at most, in perchlorates, where our DFT code's match a calculation with all the electrons."}, "notes": ["Sites are numbered by element in the order of the structure's list, and are given only where an element's atoms differ by 0.05 e or more.", "A Bader charge is not an oxidation state: in a salt it's usually smaller, and in an alloy it also counts how the atoms share the space.", "Our own script averages the atoms' charges, and gives any maximum of the density on a bond between two like atoms of a non-metal or metalloid to those atoms.", "Electrons between the atoms, as in an electride, count as an atom's unless the density has a maximum there.", "The values leave out spin–orbit coupling."], "values": {"mean_charges_e": {"Pd": -0.53, "Au": -0.68, "Zn": 0.38}, "charges_of_unlike_sites_e": {"Pd1": -0.47, "Pd2": -0.61, "Pd3": -0.52, "Zn1": 0.45, "Zn2": 0.47, "Zn3": 0.38, "Zn4": 0.24, "Zn5": 0.34, "Zn6": 0.4}, "mean_basin_volumes_Å3": {"Pd": 17.1, "Au": 19.5, "Zn": 12.1}}, "structure": {"cell": {"a": 7.255, "b": 4.442, "c": 9.56, "beta": 111.41}, "sites": [["Pd", "2e", 0.0802, 0.25, 0.2156], ["Pd", "2e", 0.2988, 0.25, 0.0188], ["Pd", "2e", 0.6705, 0.25, 0.6287], ["Au", "2e", 0.8767, 0.25, 0.4231], ["Zn", "2e", 0.0766, 0.25, 0.7274], ["Zn", "2e", 0.2859, 0.25, 0.5134], ["Zn", "2e", 0.4799, 0.25, 0.32], ["Zn", "2e", 0.4984, 0.25, 0.8313], ["Zn", "2e", 0.6922, 0.25, 0.128], ["Zn", "2e", 0.8916, 0.25, 0.9255]], "relaxed_in": "r²SCAN", "starting_structure": "a calculated one from the Alexandria database"}, "ground_state": {"method": "r²SCAN", "program": "our DFT code", "energy_above_hull_meV_per_atom": 27, "magnetic_order": "none"}, "run_times": {"this_property": ["Our DFT code, r²SCAN single point with Bader charges (20 atoms, 320 k-points): 58 s on 16 vCPUs (Intel Xeon)."]}}